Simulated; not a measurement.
{"formula": "CuInTe2", "space_group": "Pmn2_1", "property": "electric field gradients and quadrupole couplings", "method": {"name": "r²SCAN+rVV10", "program": "dft", "known_error": "In our tests on 74 crystals, 83 quadrupole couplings of various elements lay typically 10% from the measured ones, and within 25% four times in five, though small ones can be far off."}, "notes": ["The gradients are for atoms at rest. Vzz is the tensor's principal value of largest size. A coupling is the size of eQVzz/h, for the isotope's tabulated quadrupole moment Q (Stone, IAEA, INDC(NDS)-0833, 2021). A site's number counts its element's sites in the structure's order.", "Spin–orbit coupling is left out, which can move the gradients at and beside In and Te. In our tests it moved some heavy elements' by next to nothing, and Bi's in Bi₂Se₃ by over half.", "The remaining notes are on the crystal's structure and ground state.", "r²SCAN+rVV10 puts Cu's and Ag's filled d levels too high, so such a compound's gap is typically 0.6 to 1.1 eV too narrow, and can close."], "caution": "Some of these results are doubtful; see the notes after them.", "structure": {"cell": {"a": 4.399, "b": 8.812, "c": 6.174}, "sites": [["Cu", "2a", 0, 0.1095, 0], ["In", "2a", 0, 0.6461, 0.0336], ["Te", "2a", 0, 0.3549, 0.2373], ["Te", "2a", 0, 0.9, 0.2892]], "relaxed_in": "r²SCAN+rVV10", "starting_structure": "a calculated one from the Alexandria database"}, "values": {"sites": {"Cu": {"Vzz_1e21_V_per_m2": 3.18, "asymmetry": 0.62, "Vzz_axis": "at 78° to its shortest bond (to Te)", "isotope": "63Cu", "quadrupole_coupling_size_MHz": 16.9, "highest_NQR_line_MHz": 8.98}, "In": {"Vzz_1e21_V_per_m2": -9.41, "asymmetry": 0.06, "isotope": "115In", "quadrupole_coupling_size_MHz": 176, "highest_NQR_line_MHz": 29.3}, "Te1": {"Vzz_1e21_V_per_m2": -14.7, "asymmetry": 0.43}, "Te2": {"Vzz_1e21_V_per_m2": 37.5, "asymmetry": 0.06}}}, "ground_state": {"method": "r²SCAN+rVV10", "program": "dft", "energy_above_hull_meV_per_atom": 49, "magnetic_order": "none"}, "notes_on_the_results": {"notes": ["By Löwdin's projections, Cu's d orbitals hold 9.83 electrons, and dxy + dx²−y² − (dxz + dyz)/2 − dz² is 0.00, with z along the axis of Vzz. These counts move charge from anions to cations, so they compare only between sites with like neighbours, and to about 0.03 electron. A positive imbalance makes Vzz more positive, but uneven p orbitals, which aren't counted, often outweigh it.", "At In, Te1 and Te2, a coarser mesh of k-points may change the gradient by up to a quarter, or by 0.04 × 10²¹ V/m² where it is small.", "The remaining notes are on the crystal's structure and ground state.", "The crystal lies 49 meV per atom above another structure of this formula, a measured one (COD 1542207) in space group I-42d."]}, "run_times": {"this_property": ["r²SCAN+rVV10 single point with electric field gradients, 2 runs (8 atoms): 21 s (800 k-points) and 46 s (1,680 k-points) on 16 vCPUs (AMD EPYC).", "r²SCAN+rVV10 single point (8 atoms, 360 k-points): 61 s on 4 vCPUs (AMD EPYC).", "Together these used 22 vCPU-minutes."]}}